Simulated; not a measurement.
{"fragment": "SiH3", "formula": "SiH3", "covered_by": "O*, 12 in the cell, or 12.3 a nm²", "face": "CsCl-type RuSi(110)", "about": "Part of a network of reactions for the thermal atomic layer deposition of RuSi on itself. The slab was cut from the crystal at rev-vdW-DF2's lattice (a = 2.931 Å), and is 6.3 Å thick, with its lowest 50% of atoms held and Ru and Si outermost. In rev-vdW-DF2 it had the lowest surface energy of 8 endings of 5 low-index faces that aren't polar, each in its smallest cell, at chemical potentials midway between those of the film's equilibria with its two neighbouring solids. In rev-vdW-DF2's tests of this slab with Cl, CO and an adatom, a finer k-mesh than the energies' moved an energy of adsorption by up to 0.03 eV (1.5%), a wider cell (where the site was the same) by 0.02 eV (1.1%), and more held layers by 0.04 eV (2.2%), where the percentages are of those energies' mean size. The film is taken to be this form of the crystal, though it may grow in another, or be amorphous.", "method": "Plane-wave PAW DFT in our DFT code. rev-vdW-DF2 made the structures and vibrations, from starts that learned potentials proposed, and r²SCAN+rVV10, optB88-vdW and RPBE are single points on those structures. optB88-vdW is close kin to rev-vdW-DF2, so their agreement shows little. RPBE has no dispersion, so it binds large fragments too weakly, to the slab and to each other. A star marks what is adsorbed. Energies are electronic, with no zero-point energy unless they say so. PET-MAD ran with D3 dispersion. The slab is Ru32Si32, with its lowest 32 atoms held, in a cell of 0.97 nm² by 22.5 Å, with a dipole correction. Its k-mesh is 2×2 shifted for structures and 3×3 for energies, which are extrapolated from a Gaussian smearing of 0.2 eV. Each energy had a search for lower electronic states. rev-vdW-DF2's also tested for a magnet, and the other methods have spin only where it found one. In a bond or a structure the slab's atoms are marked (s) and the layer's (l), and z is from the slab's highest atom under the layer alone. Atoms count as bonded within 1.22 times the sum of their covalent radii plus 0.1 Å, and hollows of different stacking aren't told apart. Wavenumbers are with the slab held still, so by the reduced mass the stretch of a bond to one of its atoms is too low, by up to about half where that atom is much the lighter. The layer is held still too, so the stretch of a heavy atom's bond to one of its light atoms can be several times too low. The layer's copies are spectators, and whatever the equation names is added to them. Every structure has that same count, which stay whole on the slab but are arranged anew, and its energy is taken against the layer alone, as its own search arranged it, which needn't be the lowest way. What is added can squeeze the spectators into the rest of a small cell, which can cost more than on a wide face at this coverage. Only a metal atom that is added, bare or in a complex, may bond to spectators, and not if one of its ligands is their like. Any other bond to one counts as another species, and so as another step. Whether such a layer would form, or last at a process's temperature, isn't tested here.", "the_layer_alone_in_rev-vdW-DF2": {"copies_by_their_bonds": {"O to 2 Si": 6, "O to 2 Ru and 1 Si": 4, "O to 1 Ru and 2 Si": 2}, "it_rebuilds_the_face": "It moves atoms of the slab by up to about 1.5 Å."}, "known_errors": ["Against 9 binding energies of H, O and small molecules on Ru, Rh and Ir, derived from measurements, the mean absolute error was 0.33 eV (29% of the mean size) in rev-vdW-DF2, 0.49 (43%) in r²SCAN+rVV10, 0.33 (29%) in optB88-vdW and 0.29 (25%) in RPBE. In rev-vdW-DF2, all of them were too strong. RPBE's error is mostly that of NH₃ and two alkanes, which it binds too weakly or not at all. In rev-vdW-DF2, 7 differences between them of over 0.2 eV (0.61 on average) were 25% off, and 100% had the right sign. So rev-vdW-DF2 missed our pass mark (0.2 eV and 25%, with differences under 50% off and 85% right in sign). Trends between faces are barely tested. No measured case had a halogen, a precursor or a large ligand, or was on Mo or a compound.", "That check is of clean faces. Among spectators only two values were checked, water's binding among O on Ru and CO's barrier to burning among O on Rh (with 0.44 of a layer, against the measured 0.5), and the mean absolute error was 0.18 eV (20% of the mean size) in rev-vdW-DF2, 0.33 (37%) in r²SCAN+rVV10, 0.18 (21%) in optB88-vdW and 0.27 (30%) in RPBE. These are too few for a pass.", "A lower arrangement may exist. A fragment that is no step's reactant has seldom had such a start.", "Of 161 random states and tops on covered faces, a search twice as long from another seed found one lower by over 0.1 eV for 29 (18%), by 1.12 eV at most, and only a higher one for 25. It found one for 1 of the 2 that had none.", "In 14 random cases with no spin in the narrower cells, VASP's r²SCAN+rVV10 gave the saddles' heights over their two ends within 0.008 eV of this program's on average (1.0% of their mean size), and 0.04 eV at worst."], "search": "The learned potential PET-MAD relaxed 128 starts, and then 64 changes to the lowest. Some were set aside, as it bonded to a spectator (42 starts); it broke up (2 starts); one of the slab's atoms left its site (1 start). Another learned potential relaxed the lowest again. DFT relaxed 2 of the proposed structures.", "reaction": "SiH4(g) → SiH3* + 0.5 H2(g)", "its_energy_eV": {"covered": {"rev-vdW-DF2": -0.19, "r²SCAN+rVV10": -0.27, "optB88-vdW": -0.15, "RPBE": 0.51, "range": "0.78 eV, 279% of their mean size (0.12 eV without RPBE)", "signs": "differ, but only by RPBE's"}, "clean": {"rev-vdW-DF2": -1.34, "r²SCAN+rVV10": -1.46, "optB88-vdW": -1.2, "RPBE": -0.82}}, "rise_from_the_clean_face_eV": {"rev-vdW-DF2": 1.15, "r²SCAN+rVV10": 1.19, "optB88-vdW": 1.05, "RPBE": 1.33, "range": "0.28 eV, 24% of their mean size (0.14 eV without RPBE)", "signs": "agree"}, "in_rev-vdW-DF2": {"bonded": "Si to 1 Ru", "bonded_on_the_clean_face": "Si to 2 Ru; H to 1 Ru", "bonds_to_the_slab_Å": {"Si1–Ru(s)": [2.54]}, "own_bonds_Å": {"Si1–H2": 1.5, "Si1–H3": 1.5, "Si1–H4": 1.5}, "bader_charge_e": 0.16, "bader_charges_e": {"Si1": 2.07, "H2": -0.62, "H3": -0.64, "H4": -0.65}, "work_function_eV": {"the_layer_alone": 5.44, "with_it": 5.33}, "wavenumbers_cm-1": "86 132 228 261 512 535 856 903 937 2114 2132 2138", "to_the_nearest_spectators_Å": ["H4–O(l) 2.66", "Si1–O(l) 2.73", "H4–O(l) 2.83"], "structure_Å": "Si1 0.00 0.00 1.06; H2 0.27 1.26 1.82; H3 -1.12 -0.75 1.70; H4 1.21 -0.87 1.23; Ru(s) -0.90 0.71 -1.21; O(l) 1.80 -3.01 -0.23; O(l) -2.17 1.59 0.60; O(l) 3.69 -0.62 -0.10"}, "notes_on_the_results": {"doubts": ["SiH3*, with the layer, moves an atom of the slab by about 2.07 Å, so it doesn't simply lie on the face as that was cut."]}, "run_times": ["a search for a fragment's layers with the learned potential PET-MAD (84 atoms): 2,364 s on 16 vCPUs (AMD EPYC).", "anneals by molecular dynamics, and relaxations with a learned potential, and not DFT (76 atoms): 105 s on one shared H100.", "relaxations with a learned potential, and not DFT, 2 runs (76 to 80 atoms): 1 to 3 s each on one shared H100.", "rev-vdW-DF2 relaxation of a slab in our DFT code, 6 runs (76 to 80 atoms): 58 to 204 s each on 16 vCPUs (AMD EPYC, Intel Xeon).", "rev-vdW-DF2 single point on a slab in our DFT code, with a search for lower electronic states, 5 runs (76 to 80 atoms): 19 to 358 s each on 16 vCPUs (AMD EPYC, Intel Xeon).", "a search for a fragment's poses with the learned potential PET-MAD (68 atoms): 108 s on 16 vCPUs (AMD EPYC).", "a search for a fragment's poses among spectators with the learned potential PET-MAD (80 atoms): 683 s on 16 vCPUs (AMD EPYC).", "r²SCAN+rVV10 single point on a slab in our DFT code, with a search for lower electronic states, 3 runs (76 to 80 atoms): 94 to 122 s each on 16 vCPUs (AMD EPYC).", "optB88-vdW single point on a slab in our DFT code, with a search for lower electronic states, 3 runs (76 to 80 atoms): 28 to 51 s each on 16 vCPUs (AMD EPYC).", "RPBE single point on a slab in our DFT code, with a search for lower electronic states, 3 runs (76 to 80 atoms): 30 to 63 s each on 16 vCPUs (AMD EPYC, Intel Xeon).", "rev-vdW-DF2 force constants of an adsorbate by finite differences in our DFT code (80 atoms): 252 s on 16 vCPUs (AMD EPYC)."]}